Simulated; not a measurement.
{"property": "formation energy and charge levels of a defect in a 2D semiconductor or insulator", "host": "monolayer WSSe (Janus 2H)", "formula": "WSSe", "defect": "Sb on a site of S", "symbol": "Sb_S", "series": ["Atoms on a site of S, in monolayer WSSe, with what is put in changing", "Monolayers with Sb on the site of an anion, with the host changing"], "method": "Plane-wave PAW DFT in our DFT code, on a free-standing monolayer that repeats only in its plane, with no symmetry and no vibrations. r²SCAN+rVV10 made 61 rough relaxations in a cell of 48 sites at one k-point, from different sites, remade bonds, random moves and net spins, and from the lowest neutral shapes among 120 relaxations in a learned potential. The search had no starts from the learned potential PET-MAD. In 3,051 other cases its starts gave a neutral form over 0.1 eV (4% of a typical gap) below the other first starts' in 1.0%, and such a form of another defect in 2.4%. That test covered only neutral states. r²SCAN+rVV10 relaxed the lowest few at each charge in the main cell of 108 sites at Γ, and HSE06, which has no dispersion here, relaxed the lowest few of those, and each charge's shape at the next. r²SCAN+rVV10 also tried HSE06's lowest. rev-vdW-DF2 relaxed only r²SCAN+rVV10's lowest, or failing that HSE06's. Each of these three functionals has its own lattice, which is held. Forces were brought under 0.025 eV/Å. The charges from −2 to +2 were tried. The screened hybrid is a single point on HSE06's structure. It is r²SCAN with a share of exact exchange that follows the sheet's calculated screening, from 7% at short range to 100% at long range. Spin–orbit coupling is only in the values that name it, which are single points with any moment along the normal. Each listed charge's lowest state in the main cell was tested by our DFT code's search for lower electronic states. A charged cell is corrected to a lone defect by our own form of the dielectric-slab correction (after Komsa and others, Phys. Rev. X 4, 031044), with r²SCAN+rVV10's static polarisabilities and the far atoms' potentials.", "lab_check_and_known_error": "This kind missed its lab check for levels, sites and ionisation energies, and passed it for the type of doping. The levels were measured by tunnelling in Mo and W dichalcogenides on substrates, while these sheets are free, and are themselves uncertain by 0.1 to 0.35 eV. With spin–orbit shifts added, HSE06's one-electron levels missed 21 measured depths by 0.30 eV on average (14% of the gap, against a mark of 10%), mostly by being shallower, and ordered 87% of clearly different pairs rightly. Its charge transition levels missed 12 by 0.29 eV (15%), the screened hybrid's by 0.27 (14%), and both ordered only 55% rightly. HSE06 had the measured type of doping in 24 of 26 cases, and the site, shape or spin in 10 of 14, some of them measured on thicker crystals, and two hosts' ionisation energies missed by 3% on average. Before doubtful measurements were set aside those were 25 of 29, 10 of 15 and, for three hosts, 6%. No formation energy was checked against a measurement. In r²SCAN+rVV10, and mostly in Mo and W dichalcogenides, a cell about twice as large moved formation energies and levels by 0.02 eV on average (under 1% of the mean energy or gap), though a shallow carrier's can move by 0.2. In that functional VASP repeated 49 formation energies to 0.02 eV on average (0.7% of their mean size), and 99 levels to under 0.01 eV (0.3% of the gap). In 59 cases from across this kind, a search with three times the starts found an HSE06 state that was over 0.1 eV lower (4% of a typical gap) at 10 of 195 charges, by up to 0.85 eV, though at none in a Mo or W dichalcogenide.", "definitions": "A defect counts as named while its guests stay near their sites and no other atom leaves its own by most of a bond. Other defects of the same atoms, such as swaps, weren't searched in full. Charge transition levels are thermodynamic, between the lowest shapes and spins found at each charge, and include the weakly screened energy of charging a sheet in vacuum. Of the band gaps, only the screened hybrid's and G₀W₀'s have that energy too, so a level just beyond another method's edge (a negative depth) can be inside a free sheet's gap. The screened hybrid's depths can be a few tenths of an eV too large, as its gap is mostly wider than G₀W₀'s and lacks spin–orbit coupling. A substrate or a dielectric would narrow the gap, and make donors and acceptors shallower. A carrier spreads over the cell if its mean weight on the outer half of the atoms is over 60% of that on all. A charge that is only such a carrier isn't counted, and a method that doesn't hold a charge has no value for its levels. A defect that is positive at mid-gap acts as a donor, and one that is negative as an acceptor, while a neutral one may still be a deep trap. There two charges are given where a level lies within 0.1 eV, and a neutral defect's spread carrier counts as given up. The screening length is 2π times the in-plane polarisability. One-electron levels are Kohn–Sham eigenvalues above that method's valence band, aligned by the far atoms with no charge correction. They're among the ten bands on either side of the last filled one, less those that spread over the cell. Without spin or spin–orbit coupling each holds two electrons. HSE06's solid reservoirs have r²SCAN+rVV10's cells, which are scaled to its own minimum unless they hold layers, chains or molecules. In a limit that is rich in one of the host's elements, the monolayer sets the other's, and no further compound is considered. A method in which the monolayer is unstable against its elements has no such limits. Heights count from the bent sheet, and nearest atoms are in Å from the defect's middle, with z along the normal. Moments are Hirshfeld's. A small v is a vacancy.", "notes": ["Sb_S(+1) has another spin within 0.05 eV in HSE06, so its spin is undecided.", "Sb_S(+1) ended with other moments in r²SCAN+rVV10 with spin–orbit coupling than it started with.", "At the charge +2, HSE06 didn't hold a further hole at the defect.", "At the charge -2, r²SCAN+rVV10 didn't hold a further electron at the defect."], "host_values": {"vacuum": "Energies count from the mean of the two faces' vacuum levels. In HSE06 that of the S face, at positive z, lies 0.74 eV above the Se face's.", "lattice_constants_Å": {"HSE06": [3.222], "r²SCAN+rVV10": [3.234], "rev-vdW-DF2": [3.238]}, "bonds_in_HSE06_Å": {"W–S": [2.41], "W–Se": [2.52]}, "band_gap_eV": {"HSE06": 2.24, "screened hybrid": 2.76, "r²SCAN+rVV10": 1.85, "rev-vdW-DF2": 1.74, "r²SCAN+rVV10 with spin–orbit coupling": 1.58, "G₀W₀ from r²SCAN, on HSE06's structure": 2.54}, "valence_band_from_the_vacuum_eV": {"HSE06": -5.82, "screened hybrid": -6.12, "r²SCAN+rVV10": -5.67, "rev-vdW-DF2": -5.64, "r²SCAN+rVV10 with spin–orbit coupling": -5.43}, "static_screening_length_in_r²SCAN+rVV10_Å": 41.2, "formation_energy_eV_per_formula_unit": {"HSE06": -2.31, "r²SCAN+rVV10": -2.05, "rev-vdW-DF2": -1.95}}, "formation_energy_when_neutral_eV": {"from solid Sb (R-3m) and α-S": {"HSE06": 2.79, "r²SCAN+rVV10": 2.8, "rev-vdW-DF2": 2.65}}, "charge_with_the_Fermi_level_at_mid_gap": {"HSE06": "-1", "screened hybrid": "-1", "r²SCAN+rVV10": "-1", "rev-vdW-DF2": "-1"}, "charges_stable_within_the_gap": {"HSE06": [0, -1], "screened hybrid": [1, 0, -1]}, "charge_transition_levels": [{"transition": "(+1/0)", "from_the_vacuum_eV": {"HSE06": -5.93, "screened hybrid": -5.93, "r²SCAN+rVV10": -5.88, "rev-vdW-DF2": -5.87, "r²SCAN+rVV10 with spin–orbit coupling": -5.7}, "above_the_valence_band_eV": {"HSE06": -0.12, "screened hybrid": 0.19, "r²SCAN+rVV10": -0.21, "rev-vdW-DF2": -0.23, "r²SCAN+rVV10 with spin–orbit coupling": -0.28}, "below_the_conduction_band_eV": {"HSE06": 2.36, "screened hybrid": 2.58, "r²SCAN+rVV10": 2.06, "rev-vdW-DF2": 1.97, "r²SCAN+rVV10 with spin–orbit coupling": 1.86}}, {"transition": "(0/-1)", "from_the_vacuum_eV": {"HSE06": -4.99, "screened hybrid": -4.99, "r²SCAN+rVV10": -4.98, "rev-vdW-DF2": -4.99, "r²SCAN+rVV10 with spin–orbit coupling": -4.9}, "above_the_valence_band_eV": {"HSE06": 0.83, "screened hybrid": 1.13, "r²SCAN+rVV10": 0.69, "rev-vdW-DF2": 0.65, "r²SCAN+rVV10 with spin–orbit coupling": 0.53}, "below_the_conduction_band_eV": {"HSE06": 1.41, "screened hybrid": 1.64, "r²SCAN+rVV10": 1.16, "rev-vdW-DF2": 1.09, "r²SCAN+rVV10 with spin–orbit coupling": 1.05}}], "agreement_of_the_methods": "HSE06, r²SCAN+rVV10 and rev-vdW-DF2 agree on the sign of the formation energy from the elements, and span 0.15 eV, or 5% of the largest. HSE06, screened hybrid, r²SCAN+rVV10 and rev-vdW-DF2 agree on its charge at mid-gap. From the vacuum, the 4 functionals' (+1/0) levels span 0.06 eV, or 3% of HSE06's gap. From the vacuum, the 4 functionals' (0/-1) levels span 0.01 eV, or 0% of HSE06's gap.", "states": [{"charge": 1, "method": "HSE06", "net_spin_μB": 2, "structure": "One Sb lies 0.60 Å outwards from a site of S, with 3 W at 2.82 Å.", "largest_moments_μB": ["Sb 0.46", "W 0.20", "W 0.20", "W 0.20", "W 0.07", "W 0.07", "W 0.07"], "Bader_charges_e": ["Sb +0.27"], "one_electron_levels_in_the_gap_eV": {"HSE06": ["0.45 (×2): down, empty, 50% on W, 21% on Sb, 15% on Se, 14% on S"], "r²SCAN+rVV10 with spin–orbit coupling": ["0.10 (×2): empty"]}, "charge_correction_eV": 0.78, "nearest_atoms": ["Sb 0.00 0.00 2.21", "W -1.60 0.92 0.08", "W 1.60 0.92 0.08", "W 0.00 -1.85 0.08", "Se 0.00 0.00 -1.60", "S -1.61 2.79 1.61", "S 1.61 -2.79 1.61", "S -3.22 0.00 1.61", "S -1.61 -2.79 1.61", "S 3.22 0.00 1.61", "S 1.61 2.79 1.61"], "next_states_found": [{"higher_by_eV": {"HSE06": 0.04}, "net_spin_μB": 0, "structure": "One Sb lies 0.58 Å outwards and 0.07 Å sideways from a site of S, with 3 W at 2.74 and 2.83 (×2) Å."}]}, {"charge": 0, "method": "HSE06", "net_spin_μB": 1, "structure": "One Sb lies 0.54 Å outwards and 0.05 Å sideways from a site of S, with 3 W at 2.75, 2.79 and 2.81 Å.", "largest_moments_μB": ["Sb 0.23", "W 0.23", "W 0.15", "W 0.06"], "Bader_charges_e": ["Sb +0.14"], "one_electron_levels_in_the_gap_eV": {"HSE06": ["0.68: down, empty, 49% on W, 22% on Sb, 15% on S, 15% on Se"], "r²SCAN+rVV10 with spin–orbit coupling": ["0.22: empty"]}, "nearest_atoms": ["Sb 0.00 0.00 2.17", "W -0.03 -1.85 0.13", "W 1.58 1.03 0.11", "W -1.61 1.01 0.10", "Se -0.01 0.03 -1.54", "S -3.22 0.04 1.61", "S 3.19 0.05 1.62", "S -1.62 2.86 1.62", "S 1.60 -2.78 1.63", "S 1.60 2.88 1.63", "S -1.64 -2.79 1.64"]}, {"charge": -1, "method": "HSE06", "net_spin_μB": 0, "structure": "One Sb lies 0.48 Å outwards from a site of S, with 3 W at 2.75 Å.", "Bader_charges_e": ["Sb +0.03"], "one_electron_levels_in_the_gap_eV": {"HSE06": ["0.27 (×2): filled, 56% on W, 15% on Sb, 15% on Se, 14% on S"], "r²SCAN+rVV10 with spin–orbit coupling": ["0.22 (×2): filled"]}, "charge_correction_eV": 0.76, "nearest_atoms": ["Sb 0.00 0.00 2.12", "W -1.64 0.95 0.14", "W 1.64 0.95 0.14", "W 0.00 -1.90 0.14", "Se 0.00 0.00 -1.50", "S 1.63 -2.82 1.64", "S 1.62 2.82 1.64", "S -3.26 0.00 1.64", "S -1.63 -2.82 1.64", "S -1.63 2.82 1.64", "S 3.26 0.00 1.64"]}], "run_times": ["r²SCAN+rVV10 single point in our DFT code (48 atoms): 16 s on 4 vCPUs (AMD EPYC).", "r²SCAN+rVV10 rough relaxations of the search, up to eight in turn, in our DFT code, 15 runs (48 atoms): 36 to 1,683 s each on 4 vCPUs (AMD EPYC 9755).", "relaxations with a learned potential, and not DFT (48 atoms): 4 s on one shared H100.", "r²SCAN+rVV10 single point in our DFT code, 5 runs (108 atoms): 33 to 126 s each on 16 vCPUs (AMD EPYC, AMD EPYC 9755, Intel Xeon 6975P-C).", "r²SCAN+rVV10 relaxation in our DFT code, 6 runs (108 atoms): 82 to 320 s each on 16 vCPUs (AMD EPYC 9755, Intel Xeon 6975P-C).", "HSE06 single point in our DFT code (108 atoms): 14 s on one H200.", "HSE06 relaxation in our DFT code, 6 runs (108 atoms): 15 to 29 s each on one H100.", "HSE06 search for a lower electronic state in our DFT code, 4 runs (108 atoms): 32 to 76 s each on one H100.", "r²SCAN+rVV10 search for a lower electronic state in our DFT code, 4 runs (108 atoms): 391 to 682 s each on 16 vCPUs (AMD EPYC 9755, Intel Xeon 6975P-C).", "screened hybrid single point in our DFT code (108 atoms): 34 s on one H200.", "screened hybrid single point with a search for a lower electronic state in our DFT code, 3 runs (108 atoms): 39 to 102 s each on one H100.", "rev-vdW-DF2 single point in our DFT code (108 atoms): 26 s on 16 vCPUs (AMD EPYC).", "rev-vdW-DF2 relaxation with a search for a lower electronic state in our DFT code, 3 runs (108 atoms): 62 to 251 s each on 16 vCPUs (AMD EPYC 9755, Intel Xeon 6975P-C).", "r²SCAN+rVV10 spin–orbit single point in our DFT code (108 atoms): 15 s on one H200.", "r²SCAN+rVV10 spin–orbit single point with a search for a lower electronic state in our DFT code, 3 runs (108 atoms): 21 to 60 s each on one H100."]}